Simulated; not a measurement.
{"material": "amorphous H₃₂N₃₁B₂₂Si₁₅ at 1.967 g/cm³", "nominal_atomic_percent": {"B": 22.0, "H": 32.0, "N": 31.0, "Si": 15.0}, "how_its_cells_were_made": "Learned potentials (NEPs) cooled 6 melts of about 130 atoms (starting temperature 3200 to 4000 K) at 6.9 to 34 K/ps, at the stated density. Of several coolings of each, the amorphous one of lowest energy was annealed by the learned potential PET-MAD. The amorphous ones were 6 from the NEP fitted to PBEsol. VASP, in r²SCAN+rVV10 without spin, then relaxed each glass's atoms at 0 K. Springs hindered gas molecules from forming while it was hot. The density is an input. So fast a quench leaves far more dangling bonds than a real film has, and the composition may really crystallise or unmix.", "remarks": ["Some of these results are doubtful; see the notes after them."], "cell": "Number 2 of 6. One cell's values scatter about the glass's.", "atoms_in_the_cell": {"B": 28, "H": 41, "N": 39, "Si": 19}, "structure": {"method": "A learned potential's quench, last relaxed in r²SCAN+rVV10 by our DFT code.", "cubic_cell_side_angstrom": 10.633, "positions_angstrom": {"B": [[9.72, 0.14, 5.23], [9.62, 8.38, 4.87], [1.11, 4.47, 7.68], [8.67, 10.04, 0.6], [9.02, 1.69, 3.49], [0.37, 10.33, 1.55], [9.44, 0.82, 7.44], [9.95, 8.04, 1.55], [5.2, 10.31, 3.14], [1.33, 8.52, 2.89], [0.23, 9.33, 6.79], [10.06, 3.9, 3.16], [0.75, 4.76, 5.08], [3.53, 8.68, 3.92], [0.28, 6.25, 3.13], [8.18, 10.0, 3.49], [2.84, 10.33, 2.22], [4.86, 0.78, 8.91], [5.12, 9.51, 10.34], [6.93, 1.3, 2.39], [0.06, 2.44, 5.09], [4.03, 7.98, 6.18], [6.27, 8.93, 6.97], [6.6, 3.31, 5.14], [6.44, 5.42, 9.97], [0.67, 6.03, 9.58], [10.35, 3.74, 9.57], [7.11, 7.04, 8.18]], "H": [[9.14, 7.42, 4.38], [6.43, 9.83, 6.2], [2.79, 7.97, 0.92], [9.72, 8.55, 8.73], [4.61, 6.43, 0.9], [5.79, 5.85, 4.59], [6.64, 2.18, 4.76], [7.09, 4.17, 4.47], [5.04, 0.0, 8.01], [3.5, 2.87, 5.82], [9.45, 6.35, 7.19], [6.37, 5.2, 0.5], [0.48, 0.72, 8.81], [2.28, 1.88, 9.71], [6.51, 7.45, 1.28], [7.09, 7.82, 5.03], [5.92, 4.72, 2.37], [4.65, 1.18, 6.02], [8.54, 5.61, 5.07], [3.07, 9.54, 8.56], [8.26, 4.61, 0.93], [1.84, 3.24, 0.89], [5.85, 10.05, 4.1], [9.36, 1.98, 7.18], [3.27, 4.03, 9.58], [1.74, 2.44, 3.14], [7.09, 2.31, 9.27], [7.01, 2.44, 2.04], [3.45, 4.9, 4.54], [0.87, 2.18, 5.91], [6.0, 7.5, 2.87], [5.24, 9.01, 0.78], [7.61, 9.14, 2.9], [6.79, 1.23, 7.07], [0.78, 7.12, 10.05], [0.99, 9.24, 7.7], [4.62, 2.89, 3.24], [3.5, 4.66, 2.14], [2.2, 1.6, 7.34], [8.7, 4.1, 6.94], [2.38, 5.64, 0.47]], "N": [[4.95, 8.35, 7.22], [8.66, 0.33, 8.52], [0.39, 1.1, 1.28], [9.8, 1.44, 4.64], [9.5, 2.73, 10.15], [0.54, 3.38, 8.42], [1.53, 9.74, 2.17], [7.34, 8.43, 7.78], [7.99, 0.75, 3.18], [2.7, 7.44, 6.52], [9.06, 7.09, 0.97], [7.81, 9.19, 10.4], [0.32, 7.58, 2.5], [6.89, 6.04, 7.13], [10.28, 5.14, 2.45], [9.15, 9.68, 4.5], [1.55, 4.51, 6.28], [9.35, 2.78, 2.57], [5.78, 4.54, 9.08], [3.98, 5.16, 7.16], [7.11, 6.63, 9.55], [5.96, 3.52, 6.38], [2.18, 8.26, 4.0], [3.08, 0.93, 1.53], [0.86, 6.03, 4.44], [0.1, 8.29, 5.81], [8.4, 0.81, 0.56], [4.48, 8.1, 4.83], [9.84, 9.48, 1.28], [3.57, 7.08, 9.21], [5.69, 0.64, 2.23], [4.98, 0.29, 10.23], [10.6, 3.73, 4.49], [1.38, 5.69, 8.38], [10.14, 10.55, 6.58], [4.73, 2.12, 8.51], [3.9, 9.7, 2.98], [10.39, 5.06, 10.14], [4.85, 2.9, 0.65]], "Si": [[5.52, 1.94, 6.94], [2.87, 6.35, 7.84], [8.43, 5.5, 6.53], [5.91, 7.3, 4.32], [7.56, 7.59, 0.29], [4.23, 8.62, 8.79], [1.38, 1.84, 8.54], [9.58, 1.97, 1.06], [8.44, 9.28, 8.79], [5.66, 4.89, 7.4], [1.49, 7.41, 5.3], [4.75, 3.86, 2.12], [3.31, 6.77, 0.25], [1.79, 2.01, 1.72], [3.2, 4.31, 5.88], [8.29, 1.58, 9.64], [4.66, 1.24, 1.0], [9.47, 5.43, 0.95], [4.61, 3.42, 9.65]]}}, "density": {"method": "It's an input.", "g_per_cm3": 1.97}, "pressure": {"method": "The static pressure at that density, in r²SCAN+rVV10 by our DFT code.", "known_error": "It was within 1.5 GPa of VASP's in 19 films. It depends on the quench, and isn't a prediction of a deposited film's stress.", "gpa": 5.2}, "thermal_conductivity": {"method": "Calculated by the harmonic theory of Allen and Feldman, in r²SCAN+rVV10 without spin, by our plane-wave PAW DFT code. That relaxed the cell's atoms again at its volume, to 0.003 eV/Å, and found its force constants by perturbation theory, at 500 eV and the k-point (¼, ¼, ¼). They were interpolated to 4×4×4 wavevectors, with the long-ranged forces of the Born charges. A mode's diffusivity sums its couplings to the others by the heat flux, and we gave that sum's delta function a Gaussian's standard deviation of 2.1 meV, which is four spacings of the lower half of the modes. The modes have Bose–Einstein statistics, and the structure is frozen at every temperature. Anharmonicity, the long free paths of sound waves, any electrons' heat and a film's interfaces are left out.", "known_error": "It failed its check, and can read far too low. For 17 films of silicon nitride, silicon and carbon at room temperature, it gave a median 0.7 of the measured value, and 0.4 to 1.0 for eight in ten. It told them apart no better than one constant does. Hydrogenated silicon came out at a third of the measured value, and a bulk diamond-like carbon at under a tenth. Three carbon films read 0.8 to 1.5 at room temperature, and 0.4 to 0.9 at 100 K.", "at_300_k_w_per_m_k": 0.79, "along_x_y_and_z_at_300_k_w_per_m_k": [0.651, 0.958, 0.759], "by_temperature_w_per_m_k": {"100 K": 0.338, "150 K": 0.494, "200 K": 0.615, "250 K": 0.711, "300 K": 0.79, "400 K": 0.907, "500 K": 0.988, "600 K": 1.05}}, "dielectric_response": {"method": "Perturbation theory in r²SCAN+rVV10 by our DFT code, on a shifted 2×2×2 mesh, with the ions' part from the harmonic modes at Γ. One soft mode can dominate that part in a cell.", "known_error": "These weren't checked against measurements, and defect levels in a quenched cell's gap can inflate them. In 16 cells the electronic constant was a median 7% above that of a method in VASP, and the static one 11%.", "electronic_dielectric_constant": 3.46, "static_dielectric_constant": 5.05, "mean_born_charges_e": {"B": 1.77, "H": -0.37, "N": -2.16, "Si": 2.62}}, "notes_on_the_results": {"remarks": ["The cells together hold free molecules, which a real film might lose: 1 H6Si2."]}, "run_times": ["r²SCAN+rVV10 relaxation, perturbation theory with a field and Allen–Feldman sums in our DFT code (127 atoms): 785 s on 16 vCPUs (AMD EPYC)."]}